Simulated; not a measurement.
{"formula": "Cs2Sb", "space_group": "Pnma", "property": "relaxed structure and ground state", "method": {"name": "BEEF-vdW", "program": "VASP 6.6.1", "in_general": "The crystal is relaxed with density functional theory in VASP, a plane-wave PAW code, using BEEF-vdW, a nonlocal van der Waals functional that was trained on molecules, solids and surfaces, with spin. DFT starts from a learned potential's guess (PET-MAD or PET-OMat) where that lies near the starting structure, and from the starting structure too where the guess goes far. A few collinear magnetic orders are tried wherever a moment survives, and the relaxation keeps the starting symmetry unless such an order lowers it. All this is at 0 K, for perfectly ordered crystals, without zero-point energy, spin–orbit coupling or a Hubbard U. VASP gives the energies, forces and stresses, and our own optimiser moves the atoms and the cell, with the stress corrected for the finite cutoff."}, "values": {"volume_Å3_per_atom": 52.94, "density_g_per_cm3": 4.05, "formation_energy_eV_per_atom": -0.434, "band_gap_eV": 0.18, "least_direct_gap_eV": 0.21, "magnetic_order": "none"}, "structure": {"cell": {"a": 16.788, "b": 6.564, "c": 11.531}, "sites": [["Cs", "4c", 0.0094, 0.25, 0.1605], ["Cs", "4c", 0.2038, 0.25, 0.8979], ["Cs", "4c", 0.2556, 0.25, 0.2309], ["Cs", "4c", 0.4414, 0.25, 0.9097], ["Sb", "4c", 0.1668, 0.25, 0.5561], ["Sb", "4c", 0.3448, 0.25, 0.5845]], "relaxed_in": "BEEF-vdW", "starting_structure": "a measured one from the Crystallography Open Database", "before_relaxation": {"space_group": "Pnma", "cell": {"a": 15.985, "b": 6.319, "c": 10.995}, "sites": [["Cs", "4c", 0.0065, 0.25, 0.1743], ["Cs", "4c", 0.2044, 0.25, 0.9059], ["Cs", "4c", 0.2561, 0.25, 0.2398], ["Cs", "4c", 0.4393, 0.25, 0.9136], ["Sb", "4c", 0.1618, 0.25, 0.5629], ["Sb", "4c", 0.3436, 0.25, 0.5916]]}}, "measured": ["Measured at an unlisted temperature: a = 15.985 Å, b = 6.319 Å and c = 10.995 Å (Hirschle and Röhr, Zeitschrift für anorganische und allgemeine Chemie 626, 1992, 2000; COD 1526333). The relaxed volume is 14.4% larger. In the measured cell, the relaxed fractional coordinates put every atom within 0.16 Å of its measured place."], "notes_on_the_results": {"notes": ["Relaxed Cs₂Sb: space group Pnma, 24 atoms in the primitive cell, 52.94 Å³ per atom, 4.05 g/cm³", "Neighbours: Cs1 has 3 Sb (1 at 3.95 and 2 at 4.19 Å) and 10 Cs at 4.21 to 5.09 Å. Cs2 has 7 Cs at 3.87 to 4.90 Å and 6 Sb at 3.99 to 4.34 Å. Cs3 has 6 Cs at 3.87 to 4.84 Å and 6 Sb at 4.04 to 4.34 Å. Cs4 has 4 Sb (1 at 3.80, 1 at 4.08 and 2 at 4.11 Å) and 9 Cs at 3.99 to 5.09 Å. Sb1 has 1 Sb at 3.01 Å and 9 Cs at 3.80 to 4.34 Å. Sb2 has 1 Sb at 3.01 Å and 10 Cs at 3.95 to 4.34 Å.", "DFT ends in this structure both from the starting structure and from a learned potential's guess.", "Formation energy: −0.434 eV per atom, from bcc Cs (space group Im-3m) and rhombohedral Sb (space group R-3m).", "Magnetism: no moments survive from a start with parallel spins.", "Band gap (BEEF-vdW): 0.18 eV, indirect, from a point near k = (0.28, 0.29, 0.04) to Γ. At their nearest, the two edges' k-points lie 0.30 Å⁻¹ apart. The least direct gap is 0.21 eV, at Γ. Here k is in the reciprocal axes of the conventional cell."]}, "run_times": {"this_calculation": ["VASP, BEEF-vdW single point, 2 runs (24 atoms, 6 k-points, spin-polarised, light settings): 4.2 to 5.1 min each on 32 vCPUs.", "The learned potential PET-OMat, finite-difference Hessian to precondition DFT's relaxation, 3 runs (24 atoms): 8 to 13 s each on 4 vCPUs (AMD EPYC), summing to 30 s.", "VASP, BEEF-vdW relaxation, 3 runs (24 atoms): from 15 min (8 k-points, 4 steps) to 31 min (24 k-points, 3 steps) on 32 vCPUs, summing to 65 min.", "VASP, BEEF-vdW single point with band energies (24 atoms, 24 k-points, bands at 57 k-points): 43 min on 32 vCPUs (Intel Xeon).", "Together these used 63 vCPU-hours."]}}